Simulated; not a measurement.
{"formula": "CsLiThTe3", "space_group": "Cmcm", "property": "relaxed structure and formation energy", "method": {"name": "r²SCAN+rVV10", "program": "our DFT code"}, "notes": ["A learned potential took the relaxation's first steps, and DFT finished it. No distortion of lower symmetry was looked for, except any that an order of spins or orbitals brings, so the crystal may be unstable against one.", "The values with spin–orbit coupling rest on a further run, with no atom moved. All the others leave it out. In our tests on ThN and ThTe, the coupling raised the formation energy by 0.01 eV per atom in our DFT code, but by 0.06 and 0.03 in VASP.", "The hull is built from a list of measured and predicted phases of these elements, in the same method. Most of those were relaxed by a learned potential and then loosely by DFT, which in a few left the potential's cell as it was.", "In our tests the cohesive energies of Th to Cm missed by up to 1 eV per atom.", "A label such as Te1 counts that element's sites, in the structure's order.", "The formation energy is relative to bcc Cs, bcc Li, fcc Th and trigonal Te.", "Our list of phases has no other structure of this formula, so none was compared.", "Thorium has no stable isotope, so this crystal is radioactive.", "The gap in r²SCAN+rVV10 is typically 20 to 30% too narrow, by our tests.", "With spin–orbit coupling a gap in r²SCAN+rVV10 is usually too narrow, so it needn't be nearer the real one than the gap without."], "structure": {"cell": {"a": 4.593, "b": 16.233, "c": 11.976}, "sites": [["Cs", "4c", 0, 0.2579, 0.25], ["Li", "4c", 0, 0.5405, 0.25], ["Th", "4a", 0, 0, 0], ["Te", "4c", 0, 0.9451, 0.25], ["Te", "8f", 0, 0.3731, 0.5505]], "relaxed_in": "r²SCAN+rVV10", "before_relaxation": {"source": "a calculated one from the Open Quantum Materials Database", "space_group": "Cmcm", "cell": {"a": 4.622, "b": 16.653, "c": 11.998}, "sites": [["Cs", "4c", 0, 0.2576, 0.25], ["Li", "4c", 0, 0.5375, 0.25], ["Th", "4a", 0, 0, 0], ["Te", "4c", 0, 0.9446, 0.25], ["Te", "8f", 0, 0.3768, 0.5515]]}}, "values": {"formation_energy_eV_per_atom": -1.441, "energy_above_hull_meV_per_atom": 0, "cohesive_energy_eV_per_atom": 4.15, "band_gap_eV": 2.06, "gap_is_direct": false, "least_direct_gap_eV": 2.08, "density_g_per_cm3": 5.61, "volume_Å3_per_atom": 37.21, "magnetic_order": "none", "formation_energy_with_spin_orbit_eV_per_atom": -1.437, "band_gap_with_spin_orbit_eV": 1.84, "least_direct_gap_with_spin_orbit_eV": 1.96, "dimensions_of_bonding": 3, "is_polar": false, "nearest_neighbours_Å": {"Li–Te": 2.77, "Th–Te": 3.12, "Cs–Te": 3.81}, "neighbours": {"Cs": "8 Te (2 at 3.81, 4 at 3.94 and 2 at 4.06 Å)", "Li": "4 Te at 2.77 Å [LiTe₄ tetrahedron, angles 106 to 119°]", "Th": "6 Te (2 at 3.12 and 4 at 3.14 Å) [ThTe₆ octahedron, angles 86 to 94°]", "Te1": "2 Li at 2.77 Å (112° apart), 2 Th at 3.12 Å and 2 Cs at 3.81 Å", "Te2": "1 Li at 2.77 Å, 2 Th at 3.14 Å and 3 Cs (2 at 3.94 and 1 at 4.06 Å)"}, "shortest_distances_of_other_pairs_Å": {"Li–Th": 3.83}, "lowest_mixture_of_other_formulas": [{"formula": "Cs2Li2ThTe4", "space_group": "C2/m", "share_of_atoms": 0.75, "formation_energy_eV_per_atom": -1.416, "structure_is_from": "Alexandria"}, {"formula": "ThTe2", "space_group": "Pnma", "share_of_atoms": 0.25, "formation_energy_eV_per_atom": -1.425, "structure_is_by_analogy": true}], "energy_above_that_mixture_meV_per_atom": -23}, "notes_on_the_results": {"notes": ["Through its 4 Te, Li shares edges with 4 Th, and corners with 2 Li (Li–Te–Li 112°). Through its 6 Te, Th shares edges with 4 Li and 2 Th, and corners with 2 Th (Th–Te–Th 147°). That count leaves out Cs.", "The relaxed crystal is itself among the listed phases, one from our own calculations.", "No moments survive from a start with parallel spins.", "The band gap is indirect, from a point near k = (0, 1, 0.22) to the zone-boundary point k = (0, 1, 0). At their nearest, the two edges' k-points lie 0.12 Å⁻¹ apart. The least direct gap lies at a point near k = (0, 1, 0.14). Here k is in the reciprocal axes of the conventional cell."], "on_the_method": {"known_error": "On compounds with a large volume per atom in our tests, it missed measured formation enthalpies by 0.06 eV per atom and volumes by 1.7% on average. Its competing phases and elements may have used any of our builds. Put on one zero, their energies agreed within 0.13 meV per atom in nine of ten, but about one magnetic run in fifty ended in another state."}}, "run_times": {"relaxation_and_ground_state": ["The learned potential PET-MAD, first guess at the structure, which DFT may not use (12 atoms): 15 s on 4 vCPUs (AMD EPYC).", "Our DFT code, r²SCAN+rVV10 single point, 2 runs (12 atoms): 13 s (20 k-points) and 14 s (24 k-points, spin-polarised) on 4 vCPUs.", "Our DFT code, r²SCAN+rVV10 relaxation, 2 runs (12 atoms): 8 s (96 k-points, 2 steps) and 11 s (24 k-points, 6 steps) on 16 vCPUs (AMD EPYC).", "Our DFT code, r²SCAN+rVV10 single point with band energies, 2 runs (12 atoms, 24 k-points): 7 s (bands at 49 k-points) and 10 s (bands at 31 k-points) on 16 vCPUs.", "Our DFT code, r²SCAN+rVV10 single point with band energies (12 atoms, 24 k-points, bands at 7 k-points): 22 s on 4 vCPUs (Intel Xeon).", "Our DFT code, r²SCAN+rVV10+SOC single point with band energies, 2 runs (12 atoms, 20 k-points): 18 s (with a search for the band edges over many further k-points) and 19 s (bands at 13 k-points) on 16 vCPUs (AMD EPYC).", "Together these used 24 vCPU-minutes."]}}